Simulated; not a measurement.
{"formula": "LaTiOsO6", "space_group": "P312", "property": "effective masses", "method": {"name": "r²SCAN without spin–orbit coupling or phonons, as the bare bands' conductivity masses, averaged over each edge's carriers at 300 K", "program": "The DFT code and BoltzTraP2 26.3.1"}, "notes": ["A carrier's mass is the harmonic mean over directions.", "The distance to the next band is the least at one k-point, among the states within 0.1 eV of the edge.", "Spin–orbit coupling on its heavy atoms can change the masses markedly.", "The moments are held in their order, which a real crystal may have lost at 300 K. Another order, even of nearly the same energy, can halve or double a heavy mass.", "Values are capped at 50 mₑ. A heavier mass is only rough, and the interpolation's noise can make it far too light.", "The remaining notes are on the crystal's structure and ground state.", "With spin–orbit coupling a gap in r²SCAN is usually too narrow, so it needn't be nearer the real one than the gap without.", "The magnetic orders were compared without spin–orbit coupling, which is strong on Os, and can change which is lowest.", "r²SCAN can choose the wrong magnetic order, or give one to a crystal that really has none."], "caution": "Some of these results are doubtful; see the notes after them.", "structure": {"cell": {"a": 5.171, "c": 5.201}, "sites": [["La", "1a", 0, 0, 0], ["Ti", "1d", "1/3", "2/3", 0.5], ["Os", "1f", "2/3", "1/3", 0.5], ["O", "6l", 0.3708, 0.0005, 0.2918]], "relaxed_in": "r²SCAN", "starting_structure": "a calculated one, made by putting other elements into a structure from the Materials Project or the Crystallography Open Database and relaxing it with the learned potential PET-OMat"}, "values": {"electron_mass_mₑ": 20, "electron_masses_by_direction_mₑ": {"in the ab plane": 14, "along c": "over 50"}, "electron_density_of_states_mass_mₑ": 14, "effective_density_of_conduction_states_at_300_K_per_cm3": 1.4e+21, "distance_to_the_next_conduction_band_of_its_spin_eV": 0.09, "hole_mass_mₑ": 15, "hole_masses_by_direction_mₑ": {"in the ab plane": 13, "along c": 23}, "hole_density_of_states_mass_mₑ": 14, "effective_density_of_valence_states_at_300_K_per_cm3": 1.4e+21, "distance_to_the_next_valence_band_of_its_spin_eV": 0.01}, "ground_state": {"method": "r²SCAN", "program": "dft", "energy_above_hull_meV_per_atom": 14, "magnetic_order": "antiferromagnetic"}, "notes_on_the_results": {"notes": ["Electrons: 13.6 mₑ in the ab plane and 390 along c, with a harmonic mean of 20.1. Their density-of-states mass, with all bands and valleys, is 14.3 mₑ. At the edge's own wavevector, the next band of its spin lies 0.31 eV higher. Among the states within 0.1 eV of the edge, that vertical distance falls to about 0.09 eV.", "The gap of these bands, 1.51 eV, is well under HSE06's, 2.77, so their edges may be other states than the real ones, or have other shapes.", "The magnetic cell is twice as large as the crystal's primitive cell. That folds the bands, so the next band can be the same one, brought from another wavevector.", "The remaining notes are on the crystal's structure and ground state.", "The crystal lies 14 meV per atom above another structure of this formula, one from our own calculations in space group P-1.", "Without a U, the gap in r²SCAN of a compound with moments on an open d shell can be several times too narrow."], "on_the_method": {"known_error": "We have no test on magnets or on bands as narrow as its electrons' and holes', whose masses depend strongly on the functional, and whose real carriers often hop as small polarons."}}, "run_times": {"this_property": ["r²SCAN single point with band energies, 5 runs (18 atoms, 196 k-points, spin-polarised): from 14 s (bands at 1 k-point) to 99 s (bands at 320 k-points) on 16 vCPUs (Intel Xeon), summing to 4.3 min.", "BoltzTraP2, band interpolation and Boltzmann transport (18 atoms, 12 bands, 95 irreducible k-points): 4 s on 4 vCPUs (AMD EPYC).", "Together these used 69 vCPU-minutes."]}}